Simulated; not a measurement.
{"formula": "Tl3TbEr2Se6", "space_group": "C2/m", "property": "Bader charges", "method": {"name": "r²SCAN+rVV10, with Bader's analysis of the density", "program": "our DFT code", "known_error": "In our tests on ten compounds of lanthanides with 4f in the core, our DFT code's charge on the lanthanide was 0.03 to 0.08 e higher than VASP's, and no other element's differed by more."}, "notes": ["A Bader charge is not an oxidation state: in a salt it's usually smaller, and in an alloy it also counts how the atoms share the space.", "Our own script averages the atoms' charges, and gives any maximum of the density on a bond between two like atoms of a non-metal or metalloid to those atoms.", "The values leave out spin–orbit coupling.", "The remaining notes are on the crystal's structure and ground state.", "Tb and Er are calculated as trivalent, with their 4f electrons held in the core, so those moments and levels are left out. Their PAW files are pslibrary's, regenerated with an added f projector that was set by agreement with VASP.", "The gap in r²SCAN+rVV10 is typically 20 to 30% too narrow, by our tests.", "With spin–orbit coupling a gap in r²SCAN+rVV10 is usually too narrow, so it needn't be nearer the real one than the gap without.", "The ground state's values with spin–orbit coupling are our DFT code's without it, plus the changes that VASP finds in r²SCAN, since our DFT code can't add it with our PAW files that hold 4f electrons in the core."], "caution": "The crystal's structure or ground state is in some doubt; see the notes after the results.", "structure": {"cell": {"a": 7.119, "b": 12.331, "c": 8.054, "beta": 107.13}, "sites": [["Tl", "2a", 0, 0, 0], ["Tl", "4g", 0, 0.3344, 0], ["Tb", "2d", 0, 0.5, 0.5], ["Er", "4h", 0, 0.1668, 0.5], ["Se", "4i", 0.2312, 0, 0.7041], ["Se", "8j", 0.2369, 0.3316, 0.7051]], "relaxed_in": "r²SCAN+rVV10", "starting_structure": "a calculated one from the Alexandria database"}, "values": {"mean_charges_e": {"Tl": 0.58, "Tb": 1.87, "Er": 1.89, "Se": -1.23}, "mean_basin_volumes_Å3": {"Tl": 30.2, "Tb": 16.9, "Er": 15.7, "Se": 33.1}}, "ground_state": {"method": "r²SCAN+rVV10", "program": "our DFT code", "energy_above_hull_meV_per_atom": 0, "magnetic_order_without_4f_moments": "none"}, "notes_on_the_results": {"notes": ["The remaining notes are on the crystal's structure and ground state.", "The ground state's band edges weren't searched for again with spin–orbit coupling, so its gap with that may be too wide."]}, "run_times": {"this_property": ["Our DFT code, r²SCAN+rVV10 single point with Bader charges (12 atoms, 108 k-points): 15 s on 16 vCPUs (Intel Xeon)."]}}